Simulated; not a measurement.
{"formula": "K2Mn(SO4)2·2H2O", "space_group": "P-1", "property": "relaxed structure and ground state", "method": {"name": "optB86b-vdW", "program": "VASP 6.6.1", "in_general": "The crystal is relaxed with density functional theory in VASP, a plane-wave PAW code, using optB86b-vdW, a nonlocal van der Waals functional, with spin. DFT starts from a learned potential's guess (PET-MAD or PET-OMat) where that lies near the starting structure, and from the starting structure too where the guess goes far. A few collinear magnetic orders are tried wherever a moment survives, and the relaxation keeps the starting symmetry unless such an order lowers it. All this is at 0 K, for perfectly ordered crystals, without zero-point energy, spin–orbit coupling or a Hubbard U. VASP gives the energies, forces and stresses, and our own optimiser moves the atoms and the cell, with the stress corrected for the finite cutoff.", "caveats": ["This functional's exchange is a GGA's, which makes a magnetic insulator's gap far too narrow, or closes it. In our test rev-vdW-DF2 gave NiCl₂ 1.0 eV, where HSE06 gave 4.2."]}, "notes": ["This functional's exchange is a GGA's, which makes a magnetic insulator's gap far too narrow, or closes it. In our test rev-vdW-DF2 gave NiCl₂ 1.0 eV, where HSE06 gave 4.2."], "structure": {"cell": {"a": 6.512, "b": 7.267, "c": 10.704, "alpha": 72.76, "beta": 74.28, "gamma": 70.37}, "sites": [["K", "2i", 0.213, 0.2478, 0.0989], ["K", "2i", 0.2612, 0.7333, 0.4299], ["Mn", "2i", 0.2463, 0.0332, 0.7493], ["H", "2i", 0.163, 0.4319, 0.7181], ["H", "2i", 0.259, 0.6579, 0.8616], ["H", "2i", 0.366, 0.6794, 0.7064], ["H", "2i", 0.3715, 0.3342, 0.7935], ["S", "2i", 0.2543, 0.7731, 0.075], ["S", "2i", 0.269, 0.2286, 0.4135], ["O", "2i", 0.0738, 0.3746, 0.3607], ["O", "2i", 0.1115, 0.8728, 0.1866], ["O", "2i", 0.1358, 0.6573, 0.0411], ["O", "2i", 0.1913, 0.1043, 0.5473], ["O", "2i", 0.2299, 0.73, 0.7713], ["O", "2i", 0.2968, 0.318, 0.729], ["O", "2i", 0.3082, 0.9347, 0.9557], ["O", "2i", 0.392, 0.0877, 0.321], ["O", "2i", 0.4224, 0.3333, 0.4252], ["O", "2i", 0.4655, 0.639, 0.1175]], "relaxed_in": "optB86b-vdW", "starting_structure": "a measured one from the Crystallography Open Database", "before_relaxation": {"space_group": "P-1", "cell": {"a": 6.574, "b": 7.332, "c": 10.7, "alpha": 72.89, "beta": 73.91, "gamma": 69.77}, "sites": [["K", "2i", 0.2094, 0.2512, 0.0997], ["K", "2i", 0.265, 0.734, 0.4267], ["Mn", "2i", 0.2475, 0.0274, 0.7495], ["H", "2i", 0.181, 0.409, 0.7205], ["H", "2i", 0.271, 0.668, 0.841], ["H", "2i", 0.335, 0.685, 0.718], ["H", "2i", 0.337, 0.327, 0.7836], ["S", "2i", 0.254, 0.7761, 0.0755], ["S", "2i", 0.2665, 0.2269, 0.4162], ["O", "2i", 0.0743, 0.3671, 0.363], ["O", "2i", 0.1087, 0.8808, 0.1824], ["O", "2i", 0.1417, 0.6583, 0.0441], ["O", "2i", 0.1894, 0.1053, 0.5476], ["O", "2i", 0.238, 0.7229, 0.7717], ["O", "2i", 0.2877, 0.3141, 0.7306], ["O", "2i", 0.3091, 0.9291, 0.9554], ["O", "2i", 0.3931, 0.089, 0.3244], ["O", "2i", 0.412, 0.3316, 0.4296], ["O", "2i", 0.4595, 0.6484, 0.1208]]}}, "values": {"volume_Å3_per_atom": 11.77, "density_g_per_cm3": 2.68, "formation_energy_eV_per_atom": -1.555, "band_gap_eV": 2.56, "least_direct_gap_eV": 2.56, "magnetic_order": "antiferromagnetic", "net_spin_moment_μB_per_formula_unit": 0.0, "largest_atomic_spin_moment_μB": 4.17}, "measured": ["Measured at an unlisted temperature: a = 6.574 Å, b = 7.332 Å, c = 10.700 Å, α = 72.89°, β = 73.91° and γ = 69.77° (Zeitschrift für Kristallographie 217, 242, 2002; COD 8103745). The relaxed volume is 1.4% smaller. In the measured cell, the relaxed fractional coordinates put every atom but H within 0.08 Å of its measured place, and every H within 0.31 Å. A measured place of H is often rough, above all where it was found with X-rays, which hardly see H and put it too near the atom that it is bonded to."], "notes_on_the_results": {"notes": ["Relaxed K₂Mn(SO₄)₂·2H₂O: space group P-1, 38 atoms in the primitive cell, 11.77 Å³ per atom, 2.68 g/cm³", "Neighbours: K1 has 9 O at 2.70 to 3.02 Å. K2 has 8 O at 2.74 to 3.15 Å [1 more O at 3.43 Å]. Mn has 6 O at 2.14 to 2.22 Å [MnO₆ octahedron, angles 85 to 96°]. H1 and H2 have 1 O at 0.99 Å, and face 1 O at 1.87 to 1.90 Å (O–H···O 141 to 160°). H3 and H4 have 1 O at 1.00 Å, and face 1 O at 1.68 to 1.69 Å (O–H···O 163 to 171°). S1 and S2 have 4 O at 1.48 to 1.51 Å. O1, O3 and O9 have 1 S at 1.48 to 1.49 Å and 2 K at 2.74 to 3.02 Å. O2, O7 and O8 have 1 S at 1.51 Å, 1 Mn at 2.17 to 2.22 Å (S–O–Mn 130 to 134°) and 2 K at 2.70 to 2.92 Å. O4 has 1 S at 1.51 Å, 1 Mn at 2.17 Å (S–O–Mn 137°) and 2 K at 2.75 and 3.15 Å. O5 and O6 have 2 H at 0.99 to 1.00 Å (107 to 109° apart), 1 Mn at 2.14 to 2.18 Å and 1 K at 2.82 to 2.88 Å. O10 has 1 S at 1.49 Å and 1 K at 2.80 Å. The shortest K–S distance is 3.36 Å, K–Mn 3.90 Å and K–K 3.98 Å.", "DFT ends in this structure both from the starting structure and from a learned potential's guess.", "Formation energy: −1.555 eV per atom, from bcc K (space group Im-3m), antiferromagnetic γ-Mn (space group I4/mmm, not its usual form), H₂ molecules, orthorhombic S₈ (space group Fddd) and O₂ molecules.", "Magnetism: antiferromagnetic, with no net moment. Spins are opposed in all of the Mn–Mn pairs at 5.43 Å and in all at 5.53 Å. The spins form alternating (001) layers, 5.0 Å apart. The moments within atomic spheres, whose radii are about 0.4 of each atom's shortest bond and so grow with it, are Mn ±4.17 μB.", "This is the lowest state found from 11 collinear starts. On the structure relaxed from parallel spins, rougher runs with fewer k-points give the states these energies in meV per Mn, by the share of Mn–Mn pairs that are opposed: this order (all at 5.43 Å, all at 5.53 Å, none at 6.51 Å and none at 7.27 Å), −5.5; all at 5.43 Å, all at 5.53 Å, all at 6.51 Å and none at 7.27 Å, −5.3; none at 5.43 Å, all at 5.53 Å, none at 6.51 Å and none at 7.27 Å, −4.2; all at 5.43 Å, none at 5.53 Å, none at 6.51 Å and none at 7.27 Å, −4.1; parallel, 0. With the full k-points, and relaxed only where that promised a gain, this state lies 5.5 meV per Mn below parallel spins. Relaxing this order promised next to no gain, so its structure is the one to which the parallel start relaxed. The list leaves out further states, from −1.8 up.", "Band gap (optB86b-vdW): 2.56 eV, direct, at the zone-boundary point k = (0.5, 0.5, 0). The conduction bands are as low at the zone-boundary point k = (0.5, 0.5, 0.5), to within 0.01 eV. Here k is in the reciprocal axes of the conventional cell."]}, "run_times": {"this_calculation": ["The learned potential PET-OMat, first guess at the structure, which DFT may not use (38 atoms): 15 s on 4 vCPUs (Intel Xeon).", "VASP, optB86b-vdW single point, 21 runs (spin-polarised): from 88 s (38 atoms, 12 k-points, light settings) to 37 min (76 atoms, 9 k-points, light settings) on 32 vCPUs, summing to 3.0 h.", "The learned potential PET-OMat, finite-difference Hessian to precondition DFT's relaxation, 2 runs (38 atoms): 19 to 20 s each on 4 vCPUs (AMD EPYC).", "VASP, optB86b-vdW relaxation, 2 runs (38 atoms, 12 k-points, spin-polarised): 29 min (9 steps) and 50 min (20 steps) on 32 vCPUs.", "VASP, optB86b-vdW single point with band energies (38 atoms, 48 k-points, bands at 177 k-points, spin-polarised): 51 min on 32 vCPUs (AMD EPYC).", "Together these used 164 vCPU-hours."]}}